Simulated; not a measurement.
{"formula": "KPb2SbCl8", "space_group": "P2/m", "property": "electric field gradients and quadrupole couplings", "method": {"name": "r²SCAN+rVV10", "program": "dft", "known_error": "In our tests on 74 crystals, 83 quadrupole couplings of various elements lay typically 10% from the measured ones, and within 25% four times in five, though small ones can be far off."}, "notes": ["The gradients are for atoms at rest. Vzz is the tensor's principal value of largest size. A coupling is the size of eQVzz/h, for the isotope's tabulated quadrupole moment Q (Stone, IAEA, INDC(NDS)-0833, 2021). A site's number counts its element's sites in the structure's order.", "Spin–orbit coupling is left out, which can move the gradients at and beside Pb and Sb. In our tests it moved some heavy elements' by next to nothing, and Bi's in Bi₂Se₃ by over half.", "We haven't compared a gradient at Pb with measurement, so the known error doesn't cover it.", "The remaining notes are on the crystal's structure and ground state.", "Without spin–orbit coupling, the gap in r²SCAN+rVV10 of a halide of Tl or Pb is typically about 10% too narrow.", "With spin–orbit coupling a gap in r²SCAN+rVV10 is usually too narrow, so it needn't be nearer the real one than the gap without."], "caution": "Some of these results are doubtful; see the notes after them.", "values": {"sites": {"K": {"Vzz_1e21_V_per_m2": 1.21, "asymmetry": 0.18, "isotope": "39K", "quadrupole_coupling_size_MHz": 1.76, "highest_NQR_line_MHz": 0.886}, "Pb": {"Vzz_1e21_V_per_m2": -9.2, "asymmetry": 0.69}, "Sb": {"Vzz_1e21_V_per_m2": 1.66, "asymmetry": 0.7, "isotope": "121Sb", "quadrupole_coupling_size_MHz": 21.8, "highest_NQR_line_MHz": 6.07}, "Cl1": {"Vzz_1e21_V_per_m2": -6.05, "asymmetry": 0.92, "Vzz_axis": "at 88° to its shortest bond (to Pb)", "isotope": "35Cl", "quadrupole_coupling_size_MHz": 12.0, "highest_NQR_line_MHz": 6.77}, "Cl2": {"Vzz_1e21_V_per_m2": 11.6, "asymmetry": 0.66, "Vzz_axis": "towards a neighbouring Sb", "isotope": "35Cl", "quadrupole_coupling_size_MHz": 23.0, "highest_NQR_line_MHz": 12.3}, "Cl3": {"Vzz_1e21_V_per_m2": 12.4, "asymmetry": 0.37, "Vzz_axis": "towards a neighbouring Sb", "isotope": "35Cl", "quadrupole_coupling_size_MHz": 24.5, "highest_NQR_line_MHz": 12.5}}}, "structure": {"cell": {"a": 6.482, "b": 8.695, "c": 6.632, "beta": 90.48}, "sites": [["K", "1a", 0, 0, 0], ["Pb", "2l", 0.5, 0.2493, 0.5], ["Sb", "1b", 0, 0.5, 0], ["Cl", "2m", 0.2599, 0, 0.6251], ["Cl", "2n", 0.2268, 0.5, 0.6649], ["Cl", "4o", 0.2464, 0.2809, 0.1418]], "relaxed_in": "r²SCAN+rVV10", "starting_structure": "a calculated one from the Alexandria database"}, "ground_state": {"method": "r²SCAN+rVV10", "program": "dft", "energy_above_hull_meV_per_atom": 76, "magnetic_order": "none"}, "notes_on_the_results": {"notes": ["By Löwdin's projections, Cl1's p orbital along the axis of Vzz holds 1.94 electrons, and the two across it 1.79 each on average; Cl2's p orbital along the axis of Vzz holds 1.67 electrons, and the two across it 1.89 each on average; Cl3's p orbital along the axis of Vzz holds 1.67 electrons, and the two across it 1.92 each on average. These counts move charge from anions to cations, so they compare only between sites with like neighbours, and to about 0.03 electron. In our tests such counts followed large changes of a gradient, but not always those of about 10%.", "Where the asymmetry is near 1, Vzz's sign and axis say little."]}, "run_times": {"this_property": ["r²SCAN+rVV10 single point with electric field gradients (12 atoms, 96 k-points): 12 s on 16 vCPUs (Intel Xeon).", "r²SCAN+rVV10 single point (12 atoms, 96 k-points): 11 s on 16 vCPUs (Intel Xeon).", "Together these used 6.1 vCPU-minutes."]}}